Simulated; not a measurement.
{"material": "amorphous SiO₂/largely crystalline HfO₂ with an oxide layer of 50% Nd and 50% Sc", "family": "dipole layers between amorphous silica and largely crystalline hafnia", "design": {"dopant": "Sc", "codopant": "Nd", "share": 50}, "added_cations_1e14_per_cm2": {"Nd": 3.63, "Sc": 3.63}, "method": "Learned potentials made this structure. NEP89 quenched the two films, and PET-MAD relaxed them, and then, with every mass set to 25 u, melted the middle of the stack at 5000 K, held it at 3200 K for 4.5 ps, cooled it to 1400 K in 9 ps and then to 100 K, and relaxed it. r²SCAN in our DFT code at 500 eV (PAW, Γ point, dipole correction) then relaxed it for up to 12 steps, towards 0.12 eV/Å. Atoms tagged 0 stayed where the potentials put them, and those tagged 2 moved as one body. The undoped stacks' and crystalline oxides' values were calculated beforehand in our DFT code, with the same PAW files. A threshold shift is the vacuum step of a blank, which is the same stack with a layer of HfO₂, less this stack's. The learned potential is poor for open 4f shells, so it melted La in place of Nd, and only the DFT relaxation tells the two apart. There Nd is trivalent, with its 4f electrons held in the core, so their levels are left out of the gap.", "check_against_measurements": "This method missed its check: for six elements, differences between mean shifts were 0.32 V off, where 0.25 was allowed and predicting no change gives 0.44. That supports a large change's direction, and not its size. The other quantities are unchecked. No measured shift was compared for Nd. Measured with Sc alone, in other stacks: −0.05 V for a whole film of its oxide, with fixed charge taken out (Adachi et al., ECS Transactions 11(4), 157, 2007).", "limits": "There is no silicon channel, gate metal or fixed charge, and the layer was put at the interface by hand. The potentials have no explicit long-range electrostatics. PET-MAD's energies favour large dipoles more than r²SCAN's do, so it probably exaggerates differences between layers. The slab's free faces can set its gap. The melt's height is fixed by an assumed volume for each oxide, which the added thickness mostly repeats.", "note": "This is one small glass. Its step scatters from glass to glass by 0.6 to 1.2 V, depending on the layer, so only the mean of many is a prediction. A state's shares are as our DFT code divides it among the atoms, and another division would give other shares.", "caution": "Some of these results are doubtful; see the notes after them.", "zero_of_the_shifts": "The blank only adds HfO₂ to HfO₂, which should shift nothing, yet its vacuum step lies 0.26 ± 0.05 V from that of the stack with no layer, for an unknown cause. So the zero of these shifts is unsure by about that much, and those from the blank were mostly more negative than the measured ones.", "threshold_shift_of_all_cells_V": {"mean": -0.433, "standard_error": 0.063, "cells": 128, "mean_from_the_stack_with_no_layer": -0.168}, "r2SCAN": {"vacuum_step_hafnia_less_silica_eV": -0.106, "slab_gap_eV": 3.719, "highest_filled_state_shares": {"Si": 0.0, "O": 0.96, "Hf": 0.04, "Nd": 0.0, "Sc": 0.0}, "lowest_empty_state_shares": {"Si": 0.02, "O": 0.4, "Hf": 0.23, "Nd": 0.19, "Sc": 0.16}, "threshold_shift_V": -0.855, "largest_force_left_eV_per_angstrom": 0.096, "dopants": {"Nd": {"effective_coordination_number": 5.97, "oxygen_bond_angstrom": 2.429, "share_of_its_oxygens_on_Si": 0.35, "share_of_its_oxygens_on_Hf": 0.7}, "Sc": {"effective_coordination_number": 4.69, "oxygen_bond_angstrom": 2.055, "share_of_its_oxygens_on_Si": 0.35, "share_of_its_oxygens_on_Hf": 0.59}}, "Si_O_Si_bridges": 44, "oxygens_on_one_Si": 9, "O_O_bonds": 0}, "structure_from_the_learned_potentials": {"cell_angstrom": [10.5, 10.5, 29.0], "elements": "Si O Si O O Si Si O Si O O O O Si O Si O O O O Si O Si O O Si Si Si O O O O Si O O Si O O O Si O O O Si O Si O O O O O O O Si Si O O O O O O O Si Si Si O Si O O Si O O Hf Hf Hf Hf Hf O O O Hf Hf O Hf Hf O O O O O O Hf O O O O O O Hf Hf O Hf O O O O O O Hf O O O Hf O Hf O Hf Hf O O O O O Hf O Hf O O O O O Hf Hf O Hf Hf O O O O O O O O O O O O Nd Nd Sc O O O Nd Sc Sc O Sc O O O O Nd", "tags": "11110010100100000000010111100001010100101010001010110011000111111111001122212222211122112112121211111212111212122212112122121212122112212111212211111111111111111111", "positions_angstrom": [[7.238, 4.802, 9.089], [2.996, 1.651, 12.204], [0.582, 0.906, 14.652], [1.574, 1.317, 15.913], [0.617, 8.298, 5.743], [5.634, 7.336, 8.424], [6.353, 4.139, 11.812], [6.863, 6.361, 8.874], [9.953, 8.167, 11.44], [8.092, 10.269, 7.82], [0.619, 5.64, 5.879], [5.011, 7.973, 9.733], [3.835, 1.949, 5.253], [0.667, 4.243, 6.709], [4.625, 6.351, 7.598], [8.202, 0.136, 6.225], [4.425, 3.103, 7.494], [7.179, 9.641, 5.413], [0.771, 4.534, 8.308], [8.822, 2.155, 8.454], [4.677, 1.736, 8.333], [6.175, 4.175, 10.167], [8.435, 2.931, 7.087], [2.273, 8.572, 9.734], [5.576, 1.524, 14.752], [2.326, 7.518, 10.947], [3.152, 0.919, 10.781], [1.352, 7.004, 6.339], [7.817, 1.752, 6.102], [5.42, 7.312, 5.252], [9.778, 3.491, 6.387], [10.243, 9.01, 10.058], [3.579, 0.453, 5.896], [6.391, 8.985, 11.713], [2.006, 3.444, 6.276], [4.901, 8.788, 11.1], [9.753, 10.49, 5.745], [1.272, 7.04, 7.973], [3.694, 7.844, 11.841], [5.799, 8.831, 5.818], [4.264, 9.826, 14.126], [2.869, 7.014, 5.791], [9.069, 9.334, 12.21], [7.788, 0.97, 8.868], [6.238, 1.427, 8.657], [0.658, 9.84, 6.241], [8.644, 4.678, 9.837], [2.009, 0.063, 5.686], [10.353, 6.291, 10.096], [0.725, 9.852, 7.85], [7.853, 0.417, 10.424], [1.053, 7.847, 11.98], [3.978, 0.544, 7.474], [3.627, 3.347, 6.099], [9.241, 5.406, 11.188], [1.692, 0.469, 10.15], [5.976, 8.555, 7.411], [4.214, 4.76, 5.5], [7.401, 4.099, 7.61], [7.875, 4.68, 12.228], [8.952, 6.929, 11.804], [3.833, 1.937, 9.709], [6.756, 1.859, 13.682], [1.04, 5.918, 9.119], [7.669, 10.054, 11.814], [5.088, 4.854, 12.522], [1.083, 9.644, 9.407], [7.865, 2.725, 14.455], [4.566, 9.791, 5.335], [4.319, 6.324, 5.995], [9.368, 2.407, 17.904], [2.308, 6.01, 10.259], [6.838, 4.511, 22.217], [9.425, 2.758, 23.315], [4.175, 9.76, 23.308], [2.768, 4.552, 18.515], [9.427, 9.757, 23.313], [8.278, 1.011, 23.741], [5.428, 6.259, 21.732], [2.707, 6.26, 21.928], [1.591, 4.511, 22.219], [2.289, 0.889, 17.834], [0.761, 7.628, 15.5], [0.025, 2.764, 19.536], [9.424, 6.256, 23.314], [5.469, 4.513, 23.692], [8.021, 8.401, 16.113], [1.406, 4.56, 20.081], [0.218, 8.013, 23.681], [5.649, 4.549, 15.972], [3.932, 0.975, 16.613], [1.591, 8.011, 22.211], [1.376, 8.07, 20.046], [8.277, 4.511, 23.743], [4.885, 6.907, 14.918], [0.218, 4.506, 23.689], [3.072, 5.101, 16.518], [1.378, 0.889, 19.836], [2.627, 7.997, 18.38], [9.915, 8.876, 16.304], [3.558, 9.83, 18.929], [6.84, 8.006, 22.213], [4.273, 3.351, 18.389], [2.704, 2.763, 21.931], [6.604, 0.907, 20.01], [6.283, 2.579, 12.308], [6.876, 2.37, 17.444], [0.18, 2.753, 21.733], [3.387, 1.129, 14.518], [7.959, 6.257, 21.921], [6.537, 8.206, 19.987], [5.425, 2.769, 21.732], [6.841, 1.011, 22.213], [2.704, 9.761, 21.92], [10.453, 9.76, 19.672], [5.467, 1.012, 23.68], [7.947, 1.024, 18.461], [5.438, 9.83, 19.647], [8.278, 8.003, 23.741], [9.392, 4.544, 19.388], [7.954, 2.762, 21.926], [3.028, 8.014, 23.738], [1.132, 9.57, 17.752], [4.175, 2.762, 23.318], [9.095, 9.786, 18.045], [1.589, 1.01, 22.214], [9.864, 0.0, 15.205], [3.028, 1.009, 23.739], [3.375, 3.131, 14.353], [0.177, 9.762, 21.728], [5.468, 8.011, 23.684], [7.794, 7.987, 18.349], [4.852, 6.291, 16.884], [3.027, 4.514, 23.748], [4.176, 6.261, 23.317], [10.408, 6.288, 19.522], [5.427, 9.756, 21.725], [6.641, 6.452, 17.72], [9.337, 1.001, 19.985], [9.326, 6.75, 17.752], [0.184, 6.256, 21.734], [9.954, 4.701, 15.416], [0.218, 1.006, 23.687], [7.951, 9.758, 21.931], [3.788, 8.163, 16.742], [6.518, 9.816, 17.887], [4.225, 10.218, 10.926], [9.273, 8.011, 19.893], [8.236, 4.435, 17.15], [2.087, 3.819, 12.46], [9.363, 3.758, 13.754], [10.35, 4.53, 12.063], [2.329, 5.66, 13.986], [0.258, 2.249, 13.781], [5.965, 9.439, 15.527], [5.126, 2.731, 16.724], [1.17, 5.678, 15.801], [1.595, 2.817, 18.164], [4.354, 4.98, 14.369], [1.329, 6.283, 17.992], [3.839, 6.401, 18.753], [7.305, 0.394, 13.167], [1.702, 10.454, 13.915], [2.733, 8.139, 14.224]]}, "structure_after_r2SCAN": {"cell_angstrom": [10.5, 10.5, 29.0], "elements": "Si O Si O O Si Si O Si O O O O Si O Si O O O O Si O Si O O Si Si Si O O O O Si O O Si O O O Si O O O Si O Si O O O O O O O Si Si O O O O O O O Si Si Si O Si O O Si O O Hf Hf Hf Hf Hf O O O Hf Hf O Hf Hf O O O O O O Hf O O O O O O Hf Hf O Hf O O O O O O Hf O O O Hf O Hf O Hf Hf O O O O O Hf O Hf O O O O O Hf Hf O Hf Hf O O O O O O O O O O O O Nd Nd Sc O O O Nd Sc Sc O Sc O O O O Nd", "tags": "11110010100100000000010111100001010100101010001010110011000111111111001122212222211122112112121211111212111212122212112122121212122112212111212211111111111111111111", "positions_angstrom": [[7.22, 4.801, 9.057], [2.922, 1.851, 12.096], [0.419, 1.15, 14.349], [1.365, 1.657, 15.595], [0.617, 8.298, 5.743], [5.634, 7.336, 8.424], [6.254, 4.276, 11.7], [6.863, 6.361, 8.874], [9.845, 8.34, 11.447], [8.092, 10.269, 7.82], [0.619, 5.64, 5.879], [4.987, 7.994, 9.72], [3.835, 1.949, 5.253], [0.667, 4.243, 6.709], [4.625, 6.351, 7.598], [8.202, 0.136, 6.225], [4.425, 3.103, 7.494], [7.179, 9.641, 5.413], [0.771, 4.534, 8.308], [8.822, 2.155, 8.454], [4.677, 1.736, 8.333], [6.121, 4.17, 10.063], [8.435, 2.931, 7.087], [2.169, 8.591, 9.736], [5.448, 1.727, 14.655], [2.204, 7.558, 10.963], [3.095, 1.014, 10.74], [1.352, 7.004, 6.339], [7.817, 1.752, 6.102], [5.42, 7.312, 5.252], [9.778, 3.491, 6.387], [10.152, 9.18, 10.078], [3.579, 0.453, 5.896], [6.288, 9.08, 11.7], [2.006, 3.444, 6.276], [4.808, 8.846, 11.065], [9.753, 10.49, 5.745], [1.272, 7.04, 7.973], [3.591, 7.91, 11.804], [5.799, 8.831, 5.818], [4.076, 10.161, 13.786], [2.869, 7.014, 5.791], [8.959, 9.451, 12.269], [7.788, 0.97, 8.868], [6.238, 1.427, 8.657], [0.658, 9.84, 6.241], [8.628, 4.673, 9.792], [2.009, 0.063, 5.686], [10.216, 6.404, 9.939], [0.725, 9.852, 7.85], [7.822, 0.463, 10.427], [0.931, 7.965, 11.957], [3.978, 0.544, 7.474], [3.627, 3.347, 6.099], [9.159, 5.564, 11.069], [1.645, 0.55, 10.108], [5.976, 8.555, 7.411], [4.214, 4.76, 5.5], [7.401, 4.099, 7.61], [7.766, 4.843, 12.111], [8.84, 7.084, 11.666], [3.813, 1.989, 9.67], [6.643, 2.035, 13.61], [0.963, 5.941, 9.101], [7.558, 10.148, 11.826], [5.001, 5.089, 12.288], [1.03, 9.711, 9.416], [7.775, 2.906, 14.334], [4.566, 9.791, 5.335], [4.319, 6.324, 5.995], [9.15, 2.825, 17.47], [2.159, 6.025, 10.318], [6.481, 4.986, 21.796], [9.068, 3.233, 22.895], [3.818, 10.236, 22.888], [2.515, 5.0, 18.192], [9.07, 10.233, 22.892], [7.921, 1.487, 23.32], [5.072, 6.734, 21.312], [2.35, 6.735, 21.507], [1.234, 4.986, 21.799], [2.002, 1.278, 17.508], [0.573, 7.967, 15.127], [-0.259, 3.227, 19.104], [9.067, 6.732, 22.894], [5.112, 4.989, 23.271], [7.752, 8.775, 15.705], [1.054, 5.03, 19.677], [-0.138, 8.488, 23.261], [5.49, 4.96, 15.659], [3.694, 1.406, 16.408], [1.234, 8.486, 21.791], [1.05, 8.502, 19.628], [7.92, 4.986, 23.323], [4.73, 7.308, 14.648], [-0.139, 4.982, 23.269], [2.889, 5.512, 16.184], [1.047, 1.338, 19.444], [2.351, 8.419, 18.009], [9.661, 9.143, 15.964], [3.239, 10.237, 18.585], [6.483, 8.481, 21.793], [4.124, 3.958, 18.088], [2.347, 3.238, 21.511], [6.299, 1.361, 19.585], [6.159, 2.741, 12.24], [6.63, 2.912, 17.173], [-0.177, 3.228, 21.313], [3.239, 1.424, 14.284], [7.602, 6.732, 21.501], [6.216, 8.671, 19.582], [5.068, 3.244, 21.312], [6.484, 1.486, 21.793], [2.347, 10.237, 21.5], [10.133, 10.2, 19.265], [5.11, 1.488, 23.26], [7.678, 1.474, 18.056], [5.141, 10.292, 19.238], [7.921, 8.479, 23.32], [9.082, 5.029, 18.882], [7.597, 3.238, 21.506], [2.671, 8.49, 23.318], [0.849, 9.953, 17.372], [3.818, 3.238, 22.897], [8.803, 10.222, 17.636], [1.232, 1.486, 21.793], [9.668, 0.309, 14.873], [2.671, 1.484, 23.319], [3.333, 3.445, 14.167], [-0.18, 10.237, 21.307], [5.112, 8.486, 23.264], [7.513, 8.45, 17.989], [4.647, 6.657, 16.613], [2.67, 4.989, 23.328], [3.819, 6.736, 22.897], [10.132, 6.751, 19.109], [5.07, 10.232, 21.304], [6.461, 6.836, 17.4], [9.027, 1.467, 19.57], [9.179, 7.368, 17.316], [-0.173, 6.731, 21.314], [9.748, 5.028, 15.153], [-0.139, 1.481, 23.267], [7.594, 10.233, 21.511], [3.558, 8.567, 16.381], [6.236, 10.243, 17.483], [4.121, 10.269, 10.855], [8.946, 8.461, 19.525], [7.967, 4.829, 16.764], [1.946, 4.012, 12.338], [9.235, 3.958, 13.568], [10.28, 4.759, 11.958], [2.195, 5.945, 13.665], [0.191, 2.504, 13.447], [5.71, 9.679, 15.232], [4.866, 3.165, 16.44], [0.96, 6.036, 15.464], [1.399, 3.264, 17.811], [4.205, 5.362, 14.084], [1.106, 6.673, 17.603], [3.586, 6.871, 18.424], [7.145, 0.537, 13.125], [1.547, 10.67, 13.686], [2.585, 8.462, 14.037]]}, "notes_on_the_results": {"known_limit": "Where our DFT code holds a lanthanide's 4f shell in the core, it uses pslibrary's PAW files with an added f projector. That projector was set by agreement with VASP, so a repeat in VASP isn't wholly independent. "}, "run_times": ["melt and quench of 2 cells with the learned potential PET-MAD, 64 runs (164 atoms): 2,202 to 6,378 s each on 4 vCPUs (AMD EPYC, Intel Xeon).", "r²SCAN relaxation in our DFT code, 128 runs (164 atoms): 132 to 704 s each on 16 vCPUs (AMD EPYC, Intel Xeon).", "HSE06 single point in our DFT code, 4 runs (164 atoms): 435 to 778 s each on 16 vCPUs (AMD EPYC)."]}